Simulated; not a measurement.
{"fragment": "SiHN(C(CH3)(NCH3))(CH3)", "formula": "SiC4H10N2", "face": "IrSi(011)", "about": "Part of a network of reactions for the thermal atomic layer deposition of IrSi on itself. The slab was cut from the crystal at rev-vdW-DF2's lattice (a = 5.556, b = 3.295, c = 6.265 Å), and is 7.4 Å thick, with its lowest 50% of atoms held and Si outermost. In rev-vdW-DF2 it had the lowest surface energy, by only 1 to 3%, of 38 endings of 9 low-index faces that aren't polar, each in its smallest cell, at chemical potentials midway between those of the film's equilibria with its two neighbouring solids. In rev-vdW-DF2's tests of this slab with Cl, CO and an adatom, a finer k-mesh than the energies' moved an energy of adsorption by up to 0.03 eV (1.6%), and more held layers by 0.07 eV (4.1%), where the percentages are of those energies' mean size.", "method": "Plane-wave PAW DFT. rev-vdW-DF2 made the structures and vibrations, from starts that learned potentials proposed, and r²SCAN+rVV10, optB88-vdW and RPBE are single points on those structures. optB88-vdW is close kin to rev-vdW-DF2, so their agreement shows little, and RPBE has no dispersion, so it binds large fragments too weakly. A star marks what is adsorbed. Each fragment is alone in its cell on a clean face, where a film that grows is crowded and rough. Energies are electronic, with no zero-point energy unless they say so. The slab is Ir48Si48, with its lowest 48 atoms held, in a cell of 1.57 nm² by 25 Å, with a dipole correction. Its k-mesh is 2×2 shifted for structures and 2×2 shifted for energies, which are extrapolated from a Gaussian smearing of 0.2 eV. Each energy had a search for lower electronic states. rev-vdW-DF2's also tested for a magnet, and the other methods have spin only where it found one. Free molecules and solids were relaxed in rev-vdW-DF2 too, in cells and meshes of their own, and each method has one cutoff for them and the slab. Atoms count as bonded within 1.22 times the sum of their covalent radii plus 0.1 Å, and hollows of different stacking aren't told apart. Wavenumbers are with the slab held still, so by the reduced mass the stretch of a bond to one of its atoms is too low, by up to about half where that atom is much the lighter.", "search": "The learned potential PET-MAD relaxed 112 starts, which were made by docking it at random sites. It then tried 96 changes to the lowest. Another learned potential relaxed 144 more starts. DFT relaxed 4 of the proposed structures.", "known_errors": ["Against 9 binding energies of H, O and small molecules on Ru, Rh and Ir, derived from measurements, the mean absolute error was 0.33 eV (29% of the mean size) in rev-vdW-DF2, 0.49 (43%) in r²SCAN+rVV10, 0.33 (29%) in optB88-vdW and 0.29 (25%) in RPBE. In rev-vdW-DF2, all of them were too strong. RPBE's error is mostly that of NH₃ and two alkanes, which it binds too weakly or not at all. In rev-vdW-DF2, 7 differences between them of over 0.2 eV (0.61 on average) were 25% off, and 100% had the right sign. So rev-vdW-DF2 missed our pass mark (0.2 eV and 25%, with differences under 50% off and 85% right in sign). Trends between faces are barely tested. No measured case had a halogen, a precursor or a large ligand, or was on Mo or a compound.", "A random 75 early fragments were searched again, about three times as hard and from another seed. In rev-vdW-DF2 that found a state over 0.1 eV lower (3% of a mean formation energy) in 6 of them, by at most 0.8 eV. The larger ones among them had had about 50 to 65 starts on PET-MAD, where later ones have 112."], "first_starts_that_became_something_else_on_PET-MAD": {"SiN(C(CH3)(NCH3))(CH3)* + H*": 9, "[CH3][N]1[SiH]2[N]([CH3])[C]12[CH3]*": 6, "CH3CNCH3* + SiHNCH3*": 4, "cyclo[C(CH3)(NCH3)N(CH3)SiH]*": 3, "others": 3}, "formation_energy_eV": {"reaction": "4 CH4(g) + 2 NH3(g) + SiH4(g) → SiHN(C(CH3)(NCH3))(CH3)* + 8 H2(g)", "rev-vdW-DF2": 1.07, "r²SCAN+rVV10": 1.26, "optB88-vdW": 1.08, "RPBE": 3.37, "range": "2.30 eV, 136% of their mean size (0.19 eV without RPBE)", "signs": "agree"}, "in_rev-vdW-DF2": {"bonded": "N to 1 Si; Si to 2 Ir", "bonds_to_the_slab_Å": {"N5–Si(s)": [1.85], "Si16–Ir(s)": [2.3, 2.35]}, "own_bonds_Å": {"C1–N5": 1.47, "N5–C6": 1.34, "C6–C7": 1.5, "C6–N11": 1.34, "N11–C12": 1.47, "N11–Si16": 1.84, "Si16–H17": 1.5}, "bader_charge_e": 0.65, "bader_charges_e": {"C1": 0.31, "N5": -1.39, "C6": 1.05, "C7": 0.02, "N11": -1.4, "C12": 0.32, "Si16": 2.12}, "work_function_eV": {"clean": 4.95, "with_it": 3.73}, "d_band_centre_of_the_bonded_atoms_when_clean_eV": -2.11, "largest_move_of_a_slab_atom_Å": 0.22, "poses_and_their_eV_above_it_on_the_structures_mesh": [["N to 1 Si; Si to 2 Ir", 0.0], ["N to 1 Si; Si to 2 Ir", 0.04], ["N to 1 Si; Si to 2 Ir and 1 Si", 0.26]], "structure_Å": "C1 0.00 0.00 2.60; H2 0.29 0.28 3.62; H3 0.90 0.00 1.97; H4 -0.41 -1.02 2.58; N5 -0.93 0.99 2.03; C6 -1.91 1.48 2.80; C7 -2.37 0.76 4.03; H8 -2.19 1.35 4.94; H9 -3.46 0.59 3.96; H10 -1.88 -0.21 4.13; N11 -2.53 2.62 2.45; C12 -3.73 3.05 3.18; H13 -4.58 2.39 2.95; H14 -4.00 4.06 2.85; H15 -3.55 3.07 4.27; Si16 -1.90 3.90 1.29; H17 -1.48 4.91 2.31; Si(s) -0.92 1.15 0.19; Ir(s) -0.72 3.44 -0.64; Ir(s) -3.34 4.47 -0.48"}, "run_times": ["a search for a fragment's poses with the learned potential PET-MAD (113 atoms): 1,235 s on 16 vCPUs (Intel Xeon).", "relaxations with a learned potential, and not DFT (113 atoms): 25 s on one shared H100.", "rev-vdW-DF2 relaxation of a slab, 5 runs (96 to 113 atoms): 55 to 998 s each on 16 vCPUs (AMD EPYC, Intel Xeon).", "rev-vdW-DF2 single point on a slab, with a search for lower electronic states, 3 runs (96 to 113 atoms): 29 to 708 s each on 16 vCPUs (AMD EPYC, Intel Xeon).", "r²SCAN+rVV10 single point on a slab, with a search for lower electronic states, 2 runs (96 to 113 atoms): 116 to 345 s each on 16 vCPUs (AMD EPYC, Intel Xeon).", "optB88-vdW single point on a slab, with a search for lower electronic states, 2 runs (96 to 113 atoms): 31 to 74 s each on 16 vCPUs (AMD EPYC, Intel Xeon).", "RPBE single point on a slab, with a search for lower electronic states, 2 runs (96 to 113 atoms): 21 to 31 s each on 16 vCPUs (AMD EPYC).", "rev-vdW-DF2 force constants of an adsorbate by finite differences in the DFT code, 3 runs (113 atoms): 748 to 2,565 s each on 16 vCPUs (AMD EPYC, Intel Xeon)."]}